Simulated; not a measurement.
{"material": "amorphous SiO₂/largely crystalline HfO₂ with an oxide layer of 75% V and 25% Zr", "family": "dipole layers between amorphous silica and largely crystalline hafnia", "design": {"dopant": "Zr", "codopant": "V", "share": 75}, "added_cations_1e14_per_cm2": {"V": 5.44, "Zr": 1.81}, "method": "Learned potentials made this structure. NEP89 quenched the two films, and PET-MAD relaxed them, and then, with every mass set to 25 u, melted the middle of the stack at 5000 K, held it at 3200 K for 4.5 ps, cooled it to 1400 K in 9 ps and then to 100 K, and relaxed it. r²SCAN at 500 eV (PAW, Γ point, dipole correction) then relaxed it for up to 12 steps, towards 0.12 eV/Å. Atoms tagged 0 stayed where the potentials put them, and those tagged 2 moved as one body. The undoped stacks' and crystalline oxides' values were calculated beforehand in the DFT code, with the same PAW files. A threshold shift is the vacuum step of a blank, which is the same stack with a layer of HfO₂, less this stack's.", "check_against_measurements": "This method missed its check: for six elements, differences between mean shifts were 0.32 V off, where 0.25 was allowed and predicting no change gives 0.44. That supports a large change's direction, and not its size. The other quantities are unchecked. No measured shift was compared for V. No measured shift was compared for Zr.", "limits": "There is no silicon channel, gate metal or fixed charge, and the layer was put at the interface by hand. The potentials have no explicit long-range electrostatics. PET-MAD's energies favour large dipoles more than r²SCAN's do, so it probably exaggerates differences between layers. The slab's free faces can set its gap. The melt's height is fixed by an assumed volume for each oxide, which the added thickness mostly repeats.", "note": "This is one small glass. Its step scatters from glass to glass by 0.6 to 1.2 V, depending on the layer, so only the mean of many is a prediction. A state's shares are as the DFT code divides it among the atoms, and another division would give other shares.", "zero_of_the_shifts": "The blank only adds HfO₂ to HfO₂, which should shift nothing, yet its vacuum step lies 0.26 ± 0.05 V from that of the stack with no layer, for an unknown cause. So the zero of these shifts is unsure by about that much, and those from the blank were mostly more negative than the measured ones. This layer's mean shift is negative from the blank and positive from the stack with no layer, so the calculation doesn't show which way it moves a threshold.", "threshold_shift_of_all_cells_V": {"mean": -0.141, "standard_error": 0.065, "cells": 125, "mean_from_the_stack_with_no_layer": 0.126}, "r2SCAN": {"vacuum_step_hafnia_less_silica_eV": -1.761, "slab_gap_eV": 1.722, "highest_filled_state_shares": {"Si": 0.03, "O": 0.95, "Hf": 0.0, "Zr": 0.01, "V": 0.01}, "lowest_empty_state_shares": {"Si": 0.0, "O": 0.25, "Hf": 0.04, "Zr": 0.0, "V": 0.71}, "threshold_shift_V": 0.343, "largest_force_left_eV_per_angstrom": 0.042, "dopants": {"V": {"effective_coordination_number": 4.05, "oxygen_bond_angstrom": 1.736, "share_of_its_oxygens_on_Si": 0.17, "share_of_its_oxygens_on_Hf": 0.62}, "Zr": {"effective_coordination_number": 5.4, "oxygen_bond_angstrom": 2.073, "share_of_its_oxygens_on_Si": 0.5, "share_of_its_oxygens_on_Hf": 0.4}}, "Si_O_Si_bridges": 43, "oxygens_on_one_Si": 10, "O_O_bonds": 0}, "structure_from_the_learned_potentials": {"cell_angstrom": [10.5, 10.5, 30.0], "elements": "Si O O Si Si Si Si O O Si Si O Si O O O O O O Si O O Si O O O O Si O Si O Si O O O O O O Si O O O Si O Si O Si Si O Si O Si Si O O Si O O O O O O O Si O Si O O O O O O O O O Hf Hf Hf O O O Hf O Hf O Hf O Hf Hf Hf O O O Hf O O Hf Hf O O Hf Hf O O O Hf O O Hf O O Hf O O O O O Hf Hf O O Hf O O Hf O O Hf Hf O O O O O O O O O O O Hf O O O O O O O Zr O O V O O O O O O V Zr O O V V O O V O O O V", "tags": "000110000011010101110110011001011111011101001111100011011110010010101010121212222212222122112112112121211122111211212122112212222111211211211122111111111111111111111111111", "positions_angstrom": [[0.76, 0.581, 6.017], [4.452, 4.374, 8.183], [8.65, 3.185, 6.906], [4.284, 3.74, 12.073], [9.816, 5.185, 10.52], [4.683, 7.5, 6.716], [5.706, 1.906, 6.109], [0.191, 9.733, 6.723], [2.17, 0.05, 5.364], [8.631, 1.666, 6.317], [6.096, 7.25, 10.6], [4.489, 7.421, 10.456], [9.533, 9.768, 7.866], [7.761, 4.949, 16.619], [4.379, 6.017, 6.103], [0.626, 4.647, 11.359], [1.183, 1.844, 6.942], [2.323, 0.309, 12.2], [9.988, 3.482, 19.105], [8.682, 0.001, 12.715], [5.341, 3.475, 5.845], [5.928, 10.344, 9.392], [7.084, 5.014, 12.393], [3.704, 10.429, 7.619], [3.813, 7.754, 8.072], [5.071, 10.497, 11.868], [10.064, 6.768, 10.085], [9.352, 4.511, 7.51], [2.787, 3.875, 6.206], [1.512, 4.987, 12.731], [4.206, 8.718, 5.726], [6.787, 4.579, 15.374], [10.244, 9.51, 9.313], [7.365, 5.199, 13.997], [7.753, 0.827, 13.832], [7.78, 0.353, 11.389], [7.197, 1.58, 5.566], [6.758, 8.607, 11.1], [3.256, 4.317, 9.259], [6.284, 6.271, 11.839], [8.646, 0.603, 7.559], [4.091, 3.794, 10.491], [1.56, 3.396, 7.153], [2.054, 3.38, 8.699], [3.201, 7.301, 9.482], [3.157, 4.77, 12.638], [0.331, 8.26, 10.224], [3.734, 0.889, 11.584], [1.912, 8.185, 9.811], [7.62, 7.162, 7.865], [9.89, 1.242, 5.324], [4.726, 0.668, 8.649], [6.375, 10.142, 10.947], [1.44, 1.336, 14.675], [8.622, 8.436, 7.862], [1.159, 0.388, 13.343], [6.957, 6.758, 9.305], [3.767, 1.105, 9.94], [5.89, 3.875, 12.382], [9.582, 4.357, 9.106], [0.354, 4.46, 6.874], [0.224, 8.668, 11.738], [4.675, 0.869, 5.389], [4.265, 4.461, 6.558], [10.184, 0.684, 12.704], [3.661, 10.243, 5.994], [2.643, 5.786, 9.475], [8.454, 5.859, 7.281], [1.182, 6.498, 13.114], [5.608, 1.663, 7.726], [8.482, 4.91, 11.523], [6.298, 7.531, 6.978], [1.895, 3.547, 19.261], [6.616, 1.567, 24.674], [7.634, 8.666, 20.578], [5.178, 1.566, 23.148], [0.749, 3.197, 15.644], [10.433, 5.061, 23.144], [6.29, 10.315, 22.862], [9.061, 5.06, 24.612], [3.764, 6.821, 22.669], [10.428, 1.565, 23.145], [5.272, 4.928, 15.824], [5.175, 8.567, 23.154], [3.762, 10.319, 22.666], [7.763, 10.314, 24.246], [9.022, 3.306, 22.661], [4.045, 6.789, 20.46], [7.766, 6.813, 24.247], [7.766, 3.31, 24.244], [9.8, 0.192, 18.718], [8.738, 6.174, 18.802], [3.804, 8.571, 24.626], [9.828, 6.838, 17.14], [10.224, 5.022, 21.008], [9.016, 6.816, 22.662], [3.448, 10.306, 20.569], [8.777, 10.366, 20.533], [1.364, 8.566, 24.673], [7.503, 4.824, 21.127], [2.513, 6.816, 24.251], [8.624, 3.294, 20.656], [6.299, 3.314, 22.853], [10.162, 1.556, 20.95], [3.393, 7.956, 18.654], [3.644, 3.346, 20.468], [1.049, 3.313, 22.853], [6.622, 5.062, 24.674], [0.914, 1.672, 19.278], [10.288, 4.714, 16.842], [4.947, 8.686, 20.961], [2.515, 3.313, 24.248], [4.66, 2.901, 18.857], [2.419, 1.597, 20.679], [1.042, 6.815, 22.86], [5.54, 8.356, 17.187], [1.04, 10.316, 22.86], [7.91, 6.594, 20.524], [2.511, 10.317, 24.25], [9.056, 8.565, 24.617], [7.355, 0.002, 18.905], [6.112, 8.845, 19.176], [3.806, 1.566, 24.623], [3.771, 3.312, 22.665], [6.074, 1.653, 19.366], [6.291, 6.816, 22.863], [1.369, 5.063, 24.674], [10.427, 8.566, 23.146], [5.182, 5.063, 23.15], [10.241, 8.808, 20.807], [7.567, 1.577, 20.839], [1.899, 10.316, 19.03], [9.012, 10.316, 22.66], [4.76, 4.996, 21.062], [4.916, 1.623, 21.045], [6.616, 8.565, 24.677], [3.876, 5.441, 18.372], [8.358, 8.529, 17.461], [1.364, 1.569, 24.675], [0.848, 6.424, 18.804], [1.117, 8.493, 19.415], [2.293, 5.462, 20.732], [3.81, 5.064, 24.619], [9.056, 1.56, 24.619], [8.954, 2.44, 16.976], [8.704, 9.022, 13.302], [0.645, 8.482, 17.338], [6.028, 6.854, 19.664], [1.258, 10.348, 16.333], [6.777, 2.94, 15.22], [2.554, 4.105, 16.359], [0.975, 5.004, 19.795], [3.194, 9.64, 16.386], [9.421, 2.592, 14.72], [7.328, 0.577, 16.494], [1.147, 1.699, 17.19], [4.83, 10.46, 19.082], [9.684, 7.054, 15.253], [8.751, 3.874, 17.704], [10.424, 7.96, 13.612], [1.052, 4.022, 13.94], [2.485, 8.435, 20.846], [8.6, 10.195, 17.324], [3.772, 5.185, 16.744], [7.459, 3.271, 18.852], [9.697, 10.456, 16.034], [8.038, 1.761, 15.207], [3.898, 2.231, 12.474], [3.33, 6.812, 16.134], [1.131, 9.488, 14.279], [3.879, 8.225, 17.027]]}, "structure_after_r2SCAN": {"cell_angstrom": [10.5, 10.5, 30.0], "elements": "Si O O Si Si Si Si O O Si Si O Si O O O O O O Si O O Si O O O O Si O Si O Si O O O O O O Si O O O Si O Si O Si Si O Si O Si Si O O Si O O O O O O O Si O Si O O O O O O O O O Hf Hf Hf O O O Hf O Hf O Hf O Hf Hf Hf O O O Hf O O Hf Hf O O Hf Hf O O O Hf O O Hf O O Hf O O O O O Hf Hf O O Hf O O Hf O O Hf Hf O O O O O O O O O O O Hf O O O O O O O Zr O O V O O O O O O V Zr O O V V O O V O O O V", "tags": "000110000011010101110110011001011111011101001111100011011110010010101010121212222212222122112112112121211122111211212122112212222111211211211122111111111111111111111111111", "positions_angstrom": [[0.76, 0.581, 6.017], [4.452, 4.374, 8.183], [8.65, 3.185, 6.906], [4.344, 3.796, 12.05], [9.859, 5.217, 10.483], [4.683, 7.5, 6.716], [5.706, 1.906, 6.109], [0.191, 9.733, 6.723], [2.17, 0.05, 5.364], [8.631, 1.666, 6.317], [6.124, 7.302, 10.605], [4.518, 7.473, 10.464], [9.533, 9.768, 7.866], [7.891, 5.052, 16.546], [4.379, 6.017, 6.103], [0.686, 4.709, 11.315], [1.183, 1.844, 6.942], [2.426, 0.349, 12.165], [10.205, 3.633, 18.996], [8.783, 0.088, 12.637], [5.341, 3.475, 5.845], [5.933, 10.326, 9.372], [7.148, 5.06, 12.342], [3.704, 10.429, 7.619], [3.813, 7.754, 8.072], [5.192, 10.604, 11.864], [10.097, 6.796, 10.043], [9.352, 4.511, 7.51], [2.787, 3.875, 6.206], [1.595, 5.089, 12.655], [4.206, 8.718, 5.726], [6.925, 4.655, 15.308], [10.266, 9.527, 9.296], [7.498, 5.253, 13.926], [7.853, 0.959, 13.721], [7.883, 0.382, 11.295], [7.197, 1.58, 5.566], [6.802, 8.65, 11.111], [3.262, 4.314, 9.257], [6.327, 6.323, 11.841], [8.646, 0.603, 7.559], [4.116, 3.783, 10.475], [1.56, 3.396, 7.153], [2.054, 3.38, 8.699], [3.232, 7.31, 9.493], [3.238, 4.864, 12.58], [0.359, 8.281, 10.189], [3.831, 0.957, 11.582], [1.946, 8.198, 9.826], [7.62, 7.162, 7.865], [9.89, 1.242, 5.324], [4.726, 0.668, 8.649], [6.45, 10.186, 10.909], [1.561, 1.456, 14.587], [8.622, 8.436, 7.862], [1.256, 0.482, 13.283], [6.969, 6.783, 9.314], [3.811, 1.142, 9.941], [5.954, 3.925, 12.337], [9.582, 4.357, 9.106], [0.354, 4.46, 6.874], [0.223, 8.723, 11.696], [4.675, 0.869, 5.389], [4.265, 4.461, 6.558], [10.286, 0.767, 12.633], [3.661, 10.243, 5.994], [2.683, 5.792, 9.51], [8.454, 5.859, 7.281], [1.267, 6.601, 13.041], [5.608, 1.663, 7.726], [8.536, 4.96, 11.477], [6.298, 7.531, 6.978], [2.122, 3.71, 19.137], [6.854, 1.752, 24.565], [7.852, 8.857, 20.468], [5.416, 1.75, 23.04], [0.895, 3.33, 15.578], [10.672, 5.246, 23.035], [6.529, 10.499, 22.753], [9.299, 5.245, 24.504], [4.003, 7.006, 22.56], [10.666, 1.75, 23.036], [5.41, 5.052, 15.708], [5.414, 8.752, 23.045], [4.001, 10.504, 22.557], [8.002, 10.499, 24.137], [9.261, 3.49, 22.552], [4.275, 6.971, 20.355], [8.004, 6.998, 24.138], [8.005, 3.495, 24.135], [10.009, 0.36, 18.611], [8.945, 6.305, 18.727], [4.043, 8.756, 24.517], [10.001, 7.004, 17.085], [10.477, 5.171, 20.899], [9.254, 7.0, 22.553], [3.668, 10.478, 20.466], [8.997, 10.549, 20.432], [1.602, 8.751, 24.564], [7.748, 5.018, 21.068], [2.752, 7.0, 24.142], [8.848, 3.477, 20.558], [6.538, 3.499, 22.744], [10.392, 1.729, 20.849], [3.591, 8.118, 18.531], [3.869, 3.535, 20.352], [1.288, 3.498, 22.744], [6.86, 5.246, 24.565], [1.131, 1.841, 19.182], [10.443, 4.85, 16.753], [5.175, 8.869, 20.847], [2.754, 3.498, 24.139], [4.887, 3.084, 18.754], [2.653, 1.777, 20.566], [1.281, 7.0, 22.751], [5.733, 8.541, 17.072], [1.279, 10.501, 22.751], [8.107, 6.775, 20.428], [2.75, 10.501, 24.141], [9.295, 8.75, 24.508], [7.572, 0.197, 18.8], [6.338, 9.028, 19.048], [4.045, 1.751, 24.514], [4.01, 3.497, 22.556], [6.295, 1.838, 19.28], [6.53, 7.001, 22.754], [1.608, 5.248, 24.565], [10.666, 8.751, 23.037], [5.421, 5.248, 23.041], [10.474, 8.991, 20.704], [7.793, 1.753, 20.756], [2.109, 10.476, 18.953], [9.251, 10.501, 22.551], [4.992, 5.184, 20.95], [5.142, 1.817, 20.945], [6.855, 8.749, 24.568], [4.069, 5.595, 18.245], [8.54, 8.681, 17.422], [1.602, 1.754, 24.566], [1.067, 6.577, 18.692], [1.344, 8.656, 19.318], [2.533, 5.626, 20.608], [4.048, 5.249, 24.51], [9.295, 1.745, 24.51], [9.087, 2.57, 16.91], [8.79, 9.144, 13.31], [0.813, 8.647, 17.244], [6.247, 7.042, 19.545], [1.426, 10.49, 16.237], [6.903, 3.019, 15.179], [2.686, 4.282, 16.24], [1.21, 5.159, 19.678], [3.363, 9.808, 16.281], [9.562, 2.685, 14.65], [7.483, 0.668, 16.395], [1.326, 1.842, 17.095], [5.051, 10.641, 18.984], [9.785, 7.141, 15.208], [8.937, 4.022, 17.606], [10.507, 8.058, 13.576], [1.141, 4.132, 13.866], [2.712, 8.588, 20.74], [8.782, 10.35, 17.237], [3.924, 5.347, 16.623], [7.664, 3.467, 18.803], [9.852, 10.627, 15.931], [8.183, 1.852, 15.112], [3.954, 2.296, 12.488], [3.493, 6.982, 16.036], [1.226, 9.594, 14.229], [4.074, 8.399, 16.904]]}, "run_times": ["melt and quench of 2 cells with the learned potential PET-MAD, 64 runs (171 atoms): 2,370 to 6,006 s each on 4 vCPUs (AMD EPYC, Intel Xeon).", "r²SCAN relaxation, 128 runs (171 atoms): 114 to 1,258 s each on 16 vCPUs (AMD EPYC, Intel Xeon).", "HSE06 single point, 3 runs (171 atoms): 1,173 to 1,382 s each on 16 vCPUs (Intel Xeon)."]}